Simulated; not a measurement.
{"formula": "B8O", "space_group": "P2_1/m", "property": "refractive index and optical absorption", "method": {"name": "r²SCAN by independent particles, moved to HSE06's gap, without excitons, local fields, phonons or spin–orbit coupling", "program": "dft", "known_error": "In our tests on 54 crystals with direct gaps over 1.2 eV, it missed the refractive index measured below the gap by 3% on average, while Abbe numbers were about a quarter too high, and absorption near the edge was often only half the measured."}, "notes": ["The onsets share the error of HSE06's gap. In our tests on 150 semiconductors to which it gave 1 to 4 eV, HSE06 missed the measured gap by 0.3 eV on average, and was up to about 1 eV too narrow in ionic ones.", "Coordinates of k are in the reciprocal axes of the conventional cell.", "The remaining notes are on the crystal's structure and ground state.", "The gap in r²SCAN is typically 20 to 30% too narrow, by our tests."], "structure": {"cell": {"a": 7.336, "b": 5.301, "c": 10.24, "beta": 92.39}, "sites": [["B", "2e", 0.0318, 0.25, 0.1989], ["B", "2e", 0.0452, 0.25, 0.6871], ["B", "2e", 0.2424, 0.25, 0.7965], ["B", "2e", 0.2439, 0.25, 0.9609], ["B", "2e", 0.2488, 0.25, 0.2963], ["B", "2e", 0.2492, 0.25, 0.4611], ["B", "2e", 0.4508, 0.25, 0.0633], ["B", "2e", 0.4498, 0.25, 0.5669], ["B", "4f", 0.0759, 0.0847, 0.0456], ["B", "4f", 0.0807, 0.0806, 0.5433], ["B", "4f", 0.1764, 0.5302, 0.6989], ["B", "4f", 0.1858, 0.5106, 0.1986], ["B", "4f", 0.3086, 0.5121, 0.0567], ["B", "4f", 0.3092, 0.5156, 0.5584], ["B", "4f", 0.4116, 0.0802, 0.7139], ["B", "4f", 0.4173, 0.0837, 0.2094], ["O", "2e", 0.6282, 0.25, 0.5032], ["O", "2e", 0.6314, 0.25, 0.0035], ["O", "2e", 0.8666, 0.25, 0.7429]], "relaxed_in": "r²SCAN", "starting_structure": "a calculated one from the Materials Project"}, "values": {"refractive_index_at_long_wavelengths": 2.49, "electronic_permittivity": 6.2, "refractive_index_at_589_nm": 2.57, "refractive_index_at_589_nm_by_polarisation": {"at 28° from a": 2.56, "at 31° from c": 2.57, "along b": 2.58}, "birefringence_at_long_wavelengths": 0.013, "birefringence_at_589_nm": 0.015, "abbe_number": 26, "onset_of_direct_absorption_at_1_per_μm_eV": 3.78, "onset_above_band_gap_eV": 0.38, "onset_of_direct_absorption_at_10_per_μm_eV": 4.68, "direct_absorption_at_589_nm_per_μm": 0, "efficiency_of_an_ideal_solar_cell_0.5_μm_thick_by_direct_absorption_percent": 0.4}, "ground_state": {"method": "r²SCAN", "program": "dft", "energy_above_hull_meV_per_atom": 20, "magnetic_order": "none"}, "notes_on_the_results": {"notes": ["Every transition is moved up by 0.77 eV, which makes the least direct gap 3.52 eV, as in HSE06. The band gap in HSE06 is 3.40 eV, and without phonons nothing is absorbed between the two. The calculated cell is nearly 4 copies of a smaller one, whose bands it folds together, so the least direct gap here may be an indirect gap of that smaller cell.", "The transition across r²SCAN's least direct gap, at a point near k = (0.47, 0.46, −0.02) in this cell's folded zone, is weak: its Kane energy 2|p|²/m is 0.05 eV, as a mean over polarisations. That is summed over the 2 transitions within about 0.03 eV of the lowest. The first transition at that point whose mean Kane energy is 1 eV or more lies 1.24 eV higher.", "Some polarisation reaches 1 per μm at 3.74 eV, and at 4.06 eV all of them do, a spread of 0.31 eV. The first polarisation lies at 14° from c and the last along b, 90° apart.", "Up to 11 eV, the mean ε₂, smoothed by 0.1 eV, has a peak of 11 at 7.3 eV."]}, "run_times": {"this_property": ["HSE06 single point with band energies (54 atoms, 30 k-points, bands at 9 k-points): 39 s on 16 vCPUs (AMD EPYC).", "r²SCAN single point with independent-particle optics (54 atoms, 48 k-points, 24-point k-mesh for the optics, 201 bands, k·p interpolation between the k-points): 30 s on 16 vCPUs (AMD EPYC).", "r²SCAN single point with independent-particle optics (54 atoms, 48 k-points, 1 k-point for the optics, 71 empty bands): 15 s on 16 vCPUs (AMD EPYC).", "Together these used 22 vCPU-minutes."]}}